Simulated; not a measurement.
{"formula": "Sr2MgCu4Zn3", "space_group": "P-4m2", "property": "orbital make-up of the electronic states", "method": {"name": "r²SCAN, with Löwdin's projections of the states", "program": "our DFT code", "known_error": "In our tests on 61 crystals, our DFT code and VASP agreed within 0.05 eV on a centre and 1 point on a share nine times in ten, but another choice of orbitals often changes a share by 10 to 60% of itself, and typically moves a centre by 0.1 eV, or by 0.3 for an early metal's d and 0.7 for a metal's p."}, "notes": ["Our DFT code projects the states on free atoms' orbitals, made orthogonal by Löwdin's method, and our own script averages over energy, so counts and shares are approximate.", "A shell's centre is the mean energy of the middle 80% of its filled states, over all its element's atoms, and its marks are the means around their 10% and 90% points. Its count includes its share of the bonds, so a formally empty shell has one too.", "In our tests against measurement (in arXiv:1505.05245 and arXiv:2007.11150), r²SCAN put the d states of Zn and Cd 1.6 to 3.2 eV too high.", "Energies are from the Fermi level, and states are counted down to −12 eV, or −17 for Zn 3d. A shell may have gaps between its marks, so its centre is a mean and needn't be a level. Weight in a distant band can pull a mark far out, and the centre too.", "Densities of states are of both spins, and are converged to about 5%, except beside narrow peaks and in dips. Those at the Fermi level are averaged over about 0.1 eV, so beside a steep edge they take in its tail.", "The empty d shell of Sr is projected on for the shares, and not for the counts.", "The d shell of Sr is wide enough to take in part of the neighbours' states, so its weight at the Fermi level can be too high."], "caution": "Some of these results are doubtful; see the notes after them.", "values": {"filled_shells": {"Cu 3d": {"electrons_per_atom": 9.9, "centre_eV": -3.03, "lower_mark_eV": -3.6, "upper_mark_eV": -2.6}, "Zn 3d": {"electrons_per_atom": 10.0, "centre_eV": -7.35, "lower_mark_eV": -7.5, "upper_mark_eV": -7.2}}, "states_at_the_fermi_level_per_eV_per_atom": 0.45, "mean_states_per_eV_per_atom_in_ranges_from_the_fermi_level": {"−1.5 to 0 eV": 0.36, "−0.3 to 0 eV": 0.42, "0 to 0.3 eV": 0.48, "0 to 1.5 eV": 0.49}, "shares_at_the_fermi_level_percent": {"Sr 4d": 29, "Cu 3d": 6, "the rest": 65}, "states_at_the_fermi_level_per_eV_per_atom_of_its_element": {"Sr 4d": 0.65, "Cu 3d": 0.062, "Zn 3d": 0.006}}, "structure": {"cell": {"a": 4.331, "c": 10.374}, "sites": [["Sr", "2g", 0, 0.5, 0.2661], ["Mg", "1a", 0, 0, 0], ["Cu", "1c", 0.5, 0.5, 0.5], ["Cu", "1d", 0, 0, 0.5], ["Cu", "2g", 0, 0.5, 0.856], ["Zn", "1b", 0.5, 0.5, 0], ["Zn", "2g", 0, 0.5, 0.6138]], "relaxed_in": "r²SCAN", "starting_structure": "a calculated one from the Alexandria database"}, "ground_state": {"method": "r²SCAN", "program": "our DFT code", "energy_above_hull_meV_per_atom": 77, "magnetic_order": "none"}, "notes_on_the_results": {"notes": ["Within 1.5 eV of the Fermi level the density of states, per eV and atom and averaged over about 0.1 eV, is highest (0.58) at +0.50 eV. Within 1.5 eV of the Fermi level it is lowest (0.28) at −1.10 eV.", "The rest of the states lies in shells that aren't named, such as most elements' outer s, or in no orbital, as between the atoms. At the Fermi level it is so large that the named shells are a poor description. Most metals' empty p shells aren't projected on, so their neighbours' counts and shares take in part of that weight."]}, "run_times": {"this_property": ["Our DFT code, r²SCAN single point with density of states, 2 runs (10 atoms, 256 k-points, 1,575-point k-mesh for the density of states): 33 to 36 s each on 16 vCPUs (AMD EPYC).", "Of these, the runs added for the analysis of the shells (methods run: r²SCAN) used 8.8 vCPU-minutes.", "Of these, the runs added for the analysis of the Fermi level (methods run: r²SCAN) used 9.6 vCPU-minutes.", "A calculation may also rest on runs that weren't added for it."]}}